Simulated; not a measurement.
{"formula": "YbCl2", "space_group": "Pbca", "property": "relaxed structure and ground state", "method": {"name": "B3LYP", "program": "our DFT code", "in_general": "The crystal is relaxed with density functional theory in our DFT code, a plane-wave PAW code, using B3LYP, a hybrid functional that was fitted to molecules, with a fifth of exact exchange, with spin. DFT starts from a learned potential's guess (PET-MAD or PET-OMat) where that lies near the starting structure, and from the starting structure too where the guess goes far. A few collinear magnetic orders are tried wherever a moment survives, and the relaxation keeps the starting symmetry unless such an order lowers it. All this is at 0 K, for perfectly ordered crystals, without zero-point energy, spin–orbit coupling, a Hubbard U or long-range dispersion forces. Here r²SCAN relaxes each crystal first and searches its magnetic orders. B3LYP then relaxes it again on a coarser k-mesh, and its energy is corrected to the usual mesh by the change that r²SCAN shows between the two. In HSE06, where we tested it, that leaves an error of about 2 meV per atom in an insulator, and up to 20 in a metal. Where both functionals give a crystal no moments and a gap of over 0.15 eV, and r²SCAN shows that the coarser mesh displaces its structure, that is corrected in the same way.", "caveats": ["With divalent ytterbium a hybrid's gap can depend on the code. In HSE06, on the same structures of YbS, YbSe and YbTe, VASP's gap was narrower than that of our DFT code by 12 to 17%, which is about 0.1 eV. In those DFT code is probably nearer to HSE06's own result, since its all-electron and PAW gaps differed by 1% in YbSe, though no independent code has confirmed that. YbB₆ went the other way, with a small gap in VASP and none in our DFT code."]}, "notes": ["Yb's 4f electrons are in the valence. Functionals often place such levels poorly, and we haven't tested B3LYP on them."], "structure": {"cell": {"a": 6.858, "b": 13.518, "c": 7.046}, "sites": [["Yb", "8c", 0.2331, 0.1138, 0.0418], ["Cl", "8c", -0.0003, 0.0258, 0.7391], ["Cl", "8c", 0.1319, 0.7102, 0.3756]], "relaxed_in": "B3LYP", "starting_structure": "a calculated one from the Materials Project", "before_relaxation": {"space_group": "Pbca", "cell": {"a": 6.635, "b": 13.047, "c": 6.851}, "sites": [["Yb", "8c", 0.2323, 0.1123, 0.0446], ["Cl", "8c", 0.0001, 0.0276, 0.7378], ["Cl", "8c", 0.1372, 0.7086, 0.379]]}}, "values": {"volume_Å3_per_atom": 27.22, "density_g_per_cm3": 4.96, "formation_energy_eV_per_atom": -2.558, "band_gap_eV": 3.45, "least_direct_gap_eV": 3.45, "magnetic_order": "none"}, "notes_on_the_results": {"notes": ["Relaxed YbCl₂: space group Pbca, 24 atoms in the primitive cell, 27.22 Å³ per atom, 4.96 g/cm³", "Neighbours: Yb has 7 Cl at 2.81 to 2.98 Å. Cl1 has 4 Yb at 2.91 to 2.98 Å. Cl2 has 3 Yb (1 at 2.81, 1 at 2.84 and 1 at 2.88 Å).", "DFT ends in this structure both from the starting structure and from a learned potential's guess. Those two relaxations were in r²SCAN, from whose result B3LYP went on.", "Formation energy: −2.558 eV per atom, from fcc Yb (space group Fm-3m) and Cl₂ molecules.", "Magnetism: no moments.", "r²SCAN had relaxed the crystal to 24.83 Å³ per atom.", "Band gap (B3LYP): 3.45 eV, direct, at Γ. The valence bands are as high at the zone-boundary point k = (0.5, 0, 0), to within 0.01 eV. On this structure r²SCAN's gap is 1.02 eV, and direct. Here k is in the reciprocal axes of the conventional cell."]}, "run_times": {"this_calculation": ["Our DFT code, r²SCAN single point, 3 runs (24 atoms): from 8 s (8 k-points) to 1.7 min (18 k-points, spin-polarised) on 4 vCPUs (AMD EPYC), summing to 3.5 min.", "Our DFT code, r²SCAN single point, 2 runs (24 atoms, 64 k-points): 12 to 17 s each on 16 vCPUs (AMD EPYC).", "Our DFT code, r²SCAN relaxation, 2 runs (24 atoms, 18 k-points): 18 s (4 steps) and 36 s (7 steps) on 16 vCPUs (AMD EPYC).", "Our DFT code, B3LYP relaxation (24 atoms, 8 k-points, 6 steps): 6.7 min on 16 vCPUs (AMD EPYC).", "Our DFT code, r²SCAN single point with band energies, 2 runs (24 atoms, 18 k-points): 11 s (bands at 17 k-points) and 16 s (bands at 36 k-points) on 16 vCPUs (AMD EPYC).", "Our DFT code, B3LYP single point (24 atoms, 24 k-points): 4.7 min on 32 vCPUs (AMD EPYC).", "Together these used 5.0 vCPU-hours."]}}